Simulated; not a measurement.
{"formula": "Ti4SnGeN2", "space_group": "P-6m2", "property": "Bader charges", "method": {"name": "r²SCAN, with Bader's analysis of the density", "program": "our DFT code", "known_error": "In our tests on over 100 crystals, our DFT code's and VASP's mean charges of an element differed by 0.01 e in the median, and by about 0.3 e at most, in perchlorates, where our DFT code's match a calculation with all the electrons."}, "notes": ["Sites are numbered by element in the order of the structure's list, and are given only where an element's atoms differ by 0.05 e or more.", "A Bader charge is not an oxidation state: in a salt it's usually smaller, and in an alloy it also counts how the atoms share the space.", "Our own script averages the atoms' charges, and gives any maximum of the density on a bond between two like atoms of a non-metal or metalloid to those atoms.", "Electrons between the atoms, as in an electride, count as an atom's unless the density has a maximum there.", "The values leave out spin–orbit coupling."], "structure": {"cell": {"a": 3.073, "c": 13.235}, "sites": [["Ti", "2g", 0, 0, 0.3455], ["Ti", "2h", "1/3", "2/3", 0.1748], ["Sn", "1a", 0, 0, 0], ["Ge", "1d", "1/3", "2/3", 0.5], ["N", "2i", "2/3", "1/3", 0.26]], "relaxed_in": "r²SCAN", "starting_structure": "a calculated one from the Open Quantum Materials Database"}, "values": {"mean_charges_e": {"Ti": 1.47, "Sn": -0.93, "Ge": -1.09, "N": -1.92}, "charges_of_unlike_sites_e": {"Ti1": 1.5, "Ti2": 1.43}, "mean_basin_volumes_Å3": {"Ti": 9.7, "Sn": 24.5, "Ge": 21.2, "N": 11.8}}, "ground_state": {"method": "r²SCAN", "program": "our DFT code", "energy_above_hull_meV_per_atom": 56, "magnetic_order": "none"}, "run_times": {"this_property": ["Our DFT code, r²SCAN single point with Bader charges (8 atoms, 1,024 k-points): 25 s on 4 vCPUs (AMD EPYC)."]}}